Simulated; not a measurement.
{"formula": "CuMgF6", "space_group": "R-3", "property": "Bader charges", "method": {"name": "r²SCAN, with Bader's analysis of the density", "program": "our DFT code", "known_error": "In our tests on over 100 crystals, our DFT code's and VASP's mean charges of an element differed by 0.01 e in the median, and by about 0.3 e at most, in perchlorates, where our DFT code's match a calculation with all the electrons."}, "notes": ["Sites are numbered by element in the order of the structure's list, and are given only where an element's atoms differ by 0.05 e or more.", "A range is over the atoms of one site, which the magnetic order or its distortion makes unlike.", "A Bader charge is not an oxidation state: in a salt it's usually smaller, and in an alloy it also counts how the atoms share the space.", "Our own script averages the atoms' charges, and gives any maximum of the density on a bond between two like atoms of a non-metal or metalloid to those atoms.", "The remaining notes are on the crystal's structure and ground state.", "r²SCAN can choose the wrong magnetic order, or give one to a crystal that really has none."], "caution": "The crystal's structure or ground state is in some doubt; see the notes after the results.", "structure": {"cell": {"a": 4.874, "c": 13.169}, "sites": [["Cu", "3a", 0, 0, 0], ["Mg", "3b", 0, 0, 0.5], ["F", "18f", 0.0201, 0.3714, 0.7469]], "relaxed_in": "r²SCAN", "starting_structure": "a calculated one from the Alexandria database"}, "values": {"mean_charges_e": {"Cu": 1.87, "Mg": 1.81, "F": -0.61}, "charges_of_unlike_sites_e": {"F": {"from": -0.66, "to": -0.58}}, "mean_basin_volumes_Å3": {"Cu": 6.3, "Mg": 4.6, "F": 13.2}}, "ground_state": {"method": "r²SCAN", "program": "our DFT code", "energy_above_hull_meV_per_atom": 86, "magnetic_order": "antiferromagnetic"}, "notes_on_the_results": {"notes": ["The remaining notes are on the crystal's structure and ground state.", "A distortion to a lower symmetry strains the crystal by up to 3.0% and shifts atoms by up to 0.04 Å, which is averaged out in the structure that is given.", "Without a U, the gap in r²SCAN of a compound with moments on an open d shell can be several times too narrow."]}, "run_times": {"this_property": ["Our DFT code, r²SCAN single point with Bader charges (16 atoms, 224 k-points, spin-polarised): 27 s on 16 vCPUs (AMD EPYC)."]}}